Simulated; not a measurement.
{"formula": "La", "space_group": "P6/mmm", "property": "optical response and colour of a metal", "method": {"name": "r²SCAN", "program": "dft", "known_error": "In our tests on 21 metals, its reflectance near 633 nm missed the measured one by 4 percentage points in the median, but by 19 to 28 in copper, TiN and AuAl₂, and in an earlier test by 38 in VN."}, "notes": ["The spectrum is that of independent particles, without local fields or spin–orbit coupling. The free electrons' damping isn't calculated, but taken as 0.1 eV. The transitions between bands are smeared by 0.1 eV, and their lifetimes, which would smooth peaks and dips, are left out.", "A reflectance is a flat surface's at normal incidence, and the colour is that of its mirror reflection in daylight. They and ε are means over polarisations. The film is free-standing and has that mean ε, and the sunlight is AM1.5G. The sphere is far smaller than the wavelength, and a value for a range is a mean over photon energy. The dip is the lowest clear local minimum from 390 to 750 nm, and its place is only rough.", "r²SCAN misplaces the f levels of La, so the transitions from or to them are unreliable.", "The lowest plasmon is taken as the first energy at which ε₁ rises through zero with an ε₂ under 2, or under 5 if that zero is sharp. The strongest peak of energy loss can lie far higher. Over 8 eV ε₁ often grazes zero, so the plasmon can be many eV wide, and another zero could have counted. Its energy hasn't been tested against measurement."], "values": {"unscreened_plasma_energy_of_free_electrons_eV": 4.37, "least_unscreened_plasma_energy_over_polarisations_eV": 3.8, "polarisation_of_plasmon_and_onset": "along c", "lowest_plasmon_eV": 8.69, "interband_onset_eV": null, "reflectance_percent": {"450 nm": 72, "550 nm": 71, "633 nm": 69, "650 nm": 69}, "permittivity_at_633_nm": {"ε1": -15, "ε2": 25}, "dip_in_reflectance": {"wavelength_nm": 690, "reflectance_percent": 67}, "interband_ε2": {"0.5 eV": 84, "0.75 eV": 69, "1 eV": 55, "1.25 eV": 42, "1.5 eV": 29, "2 eV": 24, "3 eV": 7.4, "5 eV": 2.7}, "plasmonic_quality_−ε1/ε2_at_633_nm": 0.6, "colour_CIELAB": {"L*": 87, "a*": 0, "b*": -1, "C*": 1}, "sunlight_absorbed_by_an_opaque_piece_percent": 28, "daylight_through_a_10_nm_film_percent": 20, "width_of_hyperbolic_range_eV": 0.0, "absorption_of_a_small_sphere_in_water_um2_per_um3": {"400 to 700 nm": 14, "700 to 1350 nm": 3.6}, "mean_interband_ε2_from_800_to_2500_nm": 54}, "structure": {"cell": {"a": 5.973, "c": 3.619}, "sites": [["La", "1a", 0, 0, 0], ["La", "2d", "1/3", "2/3", 0.5]], "relaxed_in": "r²SCAN", "starting_structure": "a calculated one from the Alexandria database"}, "ground_state": {"method": "r²SCAN", "program": "dft", "energy_above_hull_meV_per_atom": 12, "magnetic_order": "none"}, "notes_on_the_results": {"notes": ["The free electrons' plasma energy is 4.37 eV (3.8 across c and 5.3 along c). The plasmon is given for light polarised along c, where the crystal conducts best. With the transitions between bands, the lowest plasmon lies at 8.69 eV, where that polarisation's ε₁ rises through zero and ε₂, with the free electrons' part, is 0.63.", "For light polarised along c, the ε₂ of the transitions between bands is already over 1 at 0.3 eV, the lowest energy that is looked at, so no onset is given. A clear window, in which it stays under 1 just above the plasmon, is looked for only where the plasmon lies under 5 eV.", "At 633 nm, depending on the polarisation, it reflects 72% across c and 63% along c, a contrast of 9 points.", "The absorption of a small sphere of it in water has no strong, clear peak between 0.5 and 5 eV, but rises to 206 μm² per μm³ by 5 eV. The sphere's plasmon needs ε₁ near −3.5 and a small ε₂.", "The remaining notes are on the crystal's structure and ground state.", "Another structure of this formula, a measured one (COD 9008525) in space group P6_3/mmc, lies 12 meV per atom below the crystal."]}, "run_times": {"this_property": ["r²SCAN single point with independent-particle optics (3 atoms, 768 k-points, 84 bands, k·p interpolation between the k-points): 39 s on 4 vCPUs (AMD EPYC)."]}}